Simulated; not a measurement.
{"formula": "TiMnIrAl", "space_group": "I-4m2", "property": "altermagnetism and spin splitting", "method": {"name": "r²SCAN", "program": "dft", "known_error": "Its classing of a given order agreed with a second analysis for all 137 antiferromagnets in our tests, so it is as sure as the calculated order and structure."}, "notes": ["In the calculated order, spins are opposed in half of the Mn–Mn pairs at 4.30 Å and in all at 4.42 Å. The real crystal's pattern can be another.", "The values leave out spin–orbit coupling.", "The remaining notes are on the crystal's structure and ground state.", "r²SCAN can choose the wrong magnetic order, or give one to a crystal that really has none."], "caution": "The crystal's structure or ground state is in some doubt; see the notes after the results.", "structure": {"cell": {"a": 4.419, "c": 5.902}, "sites": [["Ti", "2a", 0, 0, 0], ["Mn", "2c", 0, 0.5, 0.25], ["Ir", "2d", 0, 0.5, 0.75], ["Al", "2b", 0, 0, 0.5]], "relaxed_in": "r²SCAN", "starting_structure": "a calculated one from the Open Quantum Materials Database"}, "values": {"is_altermagnet": false, "largest_spin_moment_within_a_sphere_μB": 3.61}, "ground_state": {"method": "r²SCAN", "program": "dft", "energy_above_hull_meV_per_atom": 0, "magnetic_order": "antiferromagnetic"}, "notes_on_the_results": {"notes": ["It isn't an altermagnet, since a translation takes one spin's atoms to the other's, which makes the two spins' bands the same at every k-point. None of the orders that were searched is one.", "The remaining notes are on the crystal's structure and ground state.", "The crystal's relaxation began in space group F-43m with 4 atoms in the primitive cell, and didn't keep that symmetry.", "Calculated moments can open a gap as narrow as this crystal's in one that is really a metal, as r²SCAN's do in TaSe₂, though a real gap may also be wider."]}}